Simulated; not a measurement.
{"formula": "Tl3LaEr2Te6", "space_group": "C2/m", "property": "relaxed structure and formation energy", "method": {"name": "r²SCAN+rVV10", "program": "our DFT code"}, "notes": ["A learned potential took the relaxation's first steps, and DFT finished it. No distortion of lower symmetry was looked for, except any that an order of spins or orbitals brings, so the crystal may be unstable against one.", "The values with spin–orbit coupling rest on a further run, with no atom moved. All the others leave it out. In our tests on six compounds, our DFT code and VASP differed by 0.01 eV per atom on average in the coupling's effect on the formation energy.", "The hull is built from a list of measured and predicted phases of these elements, in the same method. Most of those were relaxed by a learned potential and then loosely by DFT, which in a few left the potential's cell as it was.", "A label such as Tl1 counts that element's sites, in the structure's order.", "The formation energy is relative to hcp Tl, double hcp La, hcp Er (taken without spin, though weak 5d moments would lower that metal by about 20 meV per atom in r²SCAN with 4f frozen) and trigonal Te.", "Our list of phases has no other structure of this formula, so none was compared.", "Er is calculated as trivalent, with its 4f electrons held in the core, so their moment and levels are left out. Its PAW file is pslibrary's, regenerated with an added f projector that was set by agreement with VASP.", "Holding 4f in the core leaves false steps in formation energy from one lanthanide to the next. The energy above the hull mostly cancels these steps. A frozen 4f shell overstates the lanthanides' contraction. In our r²SCAN tests against measured cells, insulators' volumes were typically 2% too large with Pr or Nd and 1 to 2% too small with Dy to Tm, against 0.5% too large with Y, La or Lu.", "Without spin–orbit coupling, a narrow gap in r²SCAN+rVV10 of a compound of Sb, Te, Hg or Tl can be too wide as well as too narrow.", "With spin–orbit coupling a gap in r²SCAN+rVV10 is usually too narrow, so it needn't be nearer the real one than the gap without.", "Its values with spin–orbit coupling are our DFT code's without it, plus the changes that VASP finds in r²SCAN, since our DFT code can't add it with our PAW files that hold 4f electrons in the core."], "structure": {"cell": {"a": 7.726, "b": 13.371, "c": 8.47, "beta": 107.69}, "sites": [["Tl", "2a", 0, 0, 0], ["Tl", "4g", 0, 0.3382, 0], ["La", "2d", 0, 0.5, 0.5], ["Er", "4h", 0, 0.1674, 0.5], ["Te", "4i", 0.2235, 0, 0.714], ["Te", "8j", 0.2468, 0.3262, 0.7185]], "relaxed_in": "r²SCAN+rVV10", "before_relaxation": {"source": "a calculated one from the Alexandria database", "space_group": "C2/m", "cell": {"a": 7.807, "b": 13.513, "c": 8.575, "beta": 107.68}, "sites": [["Tl", "2a", 0, 0, 0], ["Tl", "4g", 0, 0.3371, 0], ["La", "2d", 0, 0.5, 0.5], ["Er", "4h", 0, 0.1671, 0.5], ["Te", "4i", 0.2241, 0, 0.7123], ["Te", "8j", 0.2453, 0.3267, 0.7156]]}}, "values": {"formation_energy_eV_per_atom": -1.247, "energy_above_hull_meV_per_atom": 5, "band_gap_eV": 0.92, "gap_is_direct": false, "least_direct_gap_eV": 1.43, "density_g_per_cm3": 7.38, "volume_Å3_per_atom": 34.74, "magnetic_order_without_4f_moments": "none", "formation_energy_with_spin_orbit_eV_per_atom": -1.209, "band_gap_with_spin_orbit_eV": 0.8, "least_direct_gap_with_spin_orbit_eV": 1.23, "dimensions_of_bonding": 3, "is_polar": false, "nearest_neighbours_Å": {"Er–Te": 3.06, "La–Te": 3.19, "Tl–Te": 3.38}, "neighbours": {"Tl1": "6 Te (2 at 3.38 and 4 at 3.48 Å) [TlTe₆ octahedron, angles 79 to 101°]", "Tl2": "6 Te (2 at 3.39, 2 at 3.46 and 2 at 3.48 Å) [TlTe₆ octahedron, angles 79 to 103°]", "La": "6 Te (2 at 3.19 and 4 at 3.21 Å) [LaTe₆ octahedron, angles 87 to 93°]", "Er": "6 Te (2 at 3.06, 2 at 3.07 and 2 at 3.08 Å) [ErTe₆ octahedron, angles 86 to 92°]", "Te1": "2 Er at 3.06 Å, 1 La at 3.19 Å and 3 Tl (1 at 3.38 and 2 at 3.46 Å)", "Te2": "2 Er at 3.07 and 3.08 Å, 1 La at 3.21 Å and 3 Tl (1 at 3.39 and 2 at 3.48 Å)"}, "lowest_mixture_of_other_formulas": [{"formula": "TlErTe2", "space_group": "R-3m", "share_of_atoms": 0.667, "formation_energy_eV_per_atom": -1.218, "structure_is_from": "the Materials Project"}, {"formula": "TlLaTe2", "space_group": "R-3m", "share_of_atoms": 0.333, "formation_energy_eV_per_atom": -1.321, "structure_is_by_analogy": true}], "energy_above_that_mixture_meV_per_atom": 5}, "notes_on_the_results": {"notes": ["Through its 6 Te, each Tl shares edges with 6 Tl, 2 La and 4 Er, and corners with 2 La and 4 Er. Through its 6 Te, La shares edges with 6 Tl and 6 Er, and corners with 6 Tl. Through its 6 Te, Er shares edges with 6 Tl, 3 La and 3 Er, and corners with 6 Tl.", "No moments survive from a start with parallel spins.", "The band gap is indirect, from the zone-boundary point k = (0, 0, 0.5) to the zone-boundary point k = (0.5, 0.5, −0.5). The least direct gap lies at the zone-boundary point k = (0, 0, 0.5). Here k is in the reciprocal axes of the conventional cell.", "In VASP's r²SCAN, the gap with spin–orbit coupling is 0.84 eV, against 0.96 eV without it. Its band edges weren't searched for again with spin–orbit coupling, so its gap with that may be too wide."], "on_the_method": {"known_error": "On compounds with a large volume per atom in our tests, it missed measured formation enthalpies by 0.06 eV per atom and volumes by 1.7% on average. Its competing phases and elements may have used any of our builds. Put on one zero, their energies agreed within 0.13 meV per atom in nine of ten, but about one magnetic run in fifty ended in another state."}}, "run_times": {"relaxation_and_ground_state": ["The learned potential PET-OMat, first guess at the structure, which DFT may not use (12 atoms): 6 s on 4 vCPUs (Intel Xeon).", "Our DFT code, r²SCAN+rVV10 single point (12 atoms, 3×3×3 k-mesh, spin-polarised): 33 s on 4 vCPUs (Intel Xeon).", "Our DFT code, r²SCAN+rVV10 relaxation, 2 runs (12 atoms): 16 s (100 k-points, 2 steps) and 17 s (3×3×3 k-mesh, 6 steps) on 16 vCPUs (Intel Xeon).", "Our DFT code, r²SCAN+rVV10 single point with band energies, 2 runs (12 atoms, 63 k-points): 15 s (bands at 30 k-points) and 35 s (bands at 119 k-points) on 16 vCPUs (Intel Xeon)."]}}